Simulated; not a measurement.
{"formula": "PuRu", "space_group": "Pm-3m", "property": "plasma frequency and Fermi velocity", "method": {"name": "r²SCAN", "program": "The DFT code and BoltzTraP2 26.3.1", "known_error": "In our tests on 28 metals, its plasma frequencies missed the measured ones by 13% in the median and were mostly too high, most of all in the magnets Fe and FeSn, at 1.7 and 2.6 times the measured."}, "notes": ["BoltzTraP2 interpolated the bands from 2870 irreducible k-points. The sums over the Fermi surface are at 300 K, without spin–orbit coupling. The plasma frequency is Drude's, unscreened. All electrons are taken to have one mean free path λ, which isn't calculated. Correlations that make electrons heavier are left out.", "In reality an actinide's 5f bands are much changed by spin–orbit coupling and by correlation, which are left out, so these figures are only a rough guide wherever those bands reach the Fermi level.", "These are the figures of the magnetic order that is given, and can change much with that order.", "The remaining notes are on the crystal's structure and ground state.", "A partly filled 5f shell has several states in r²SCAN, and a calculation can end in one that is up to 0.1 eV per atom above the lowest, with another gap and another ranking of the magnetic orders. In our tests, r²SCAN's volumes for metals with moments on plutonium ran from 6% too small to 10% too large.", "The ground state's moments on plutonium are the spins alone, without the orbital moments that spin–orbit coupling brings. The real moments on plutonium, and their order, may be quite different, and in many such metals they vanish.", "DFT can miss strong correlation in the 5f bands of plutonium, so the real states at the Fermi level may be quite different.", "The magnetic orders were compared without spin–orbit coupling, which is strong on Ru, and can change which is lowest.", "r²SCAN can give a metal moments that are too large, or that the real one lacks, and can choose the wrong order."], "values": {"plasma_frequency_eV": 5.06, "rms_fermi_velocity_1e5_m_per_s": 3.59, "resistivity_times_mean_free_path_1e-16_ohm_m2": 8.44, "spin_polarisation_of_current_percent": -24}, "structure": {"cell": {"a": 3.397}, "sites": [["Pu", "1a", 0, 0, 0], ["Ru", "1b", 0.5, 0.5, 0.5]], "relaxed_in": "r²SCAN", "starting_structure": "a measured one from the Crystallography Open Database"}, "ground_state": {"method": "r²SCAN", "program": "dft", "energy_above_hull_meV_per_atom": 25, "magnetic_order": "ferrimagnetic"}, "notes_on_the_results": {"notes": ["The mean plasma frequency is 3.11 eV for the majority spin and 3.99 eV for the minority spin, which add in squares. In these sums the two spins have 1.23 and 0.25 states per eV and atom, with root-mean-square velocities of 2.43 and 6.84 × 10⁵ m/s. With one relaxation time, the current's spin polarisation is 24%, in favour of the minority spin."]}, "run_times": {"this_property": ["r²SCAN single point with band energies, 11 runs (2 atoms, 5,488 k-points, spin-polarised): from 24 s (bands at 440 k-points) to 44 s (bands at 1,120 k-points) on 4 vCPUs (AMD EPYC), summing to 6.5 min.", "BoltzTraP2, band interpolation and Boltzmann transport, 5 runs (2 atoms, 9 bands): from 17 s (182 irreducible k-points) to 2.1 min (2,870 irreducible k-points) on 4 vCPUs (AMD EPYC), summing to 3.4 min.", "Together these used 39 vCPU-minutes."]}}